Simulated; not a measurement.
{"formula": "Y5MgAl3", "space_group": "P6_3/mcm", "property": "Bader charges", "method": {"name": "r²SCAN, with Bader's analysis of the density", "program": "our DFT code", "known_error": "In our tests on over 100 crystals, our DFT code's and VASP's mean charges of an element differed by 0.01 e in the median, and by about 0.3 e at most, in perchlorates, where our DFT code's match a calculation with all the electrons."}, "notes": ["Sites are numbered by element in the order of the structure's list, and are given only where an element's atoms differ by 0.05 e or more.", "A Bader charge is not an oxidation state: in a salt it's usually smaller, and in an alloy it also counts how the atoms share the space.", "Our own script averages the atoms' charges, and gives any maximum of the density on a bond between two like atoms of a non-metal or metalloid to those atoms.", "Electrons between the atoms, as in an electride, count as an atom's unless the density has a maximum there."], "structure": {"cell": {"a": 9.059, "c": 6.525}, "sites": [["Y", "4d", "1/3", "2/3", 0], ["Y", "6g", 0.3065, 0, 0.25], ["Mg", "2b", 0, 0, 0], ["Al", "6g", 0.6442, 0, 0.25]], "relaxed_in": "r²SCAN", "starting_structure": "a calculated one from the Alexandria database"}, "values": {"mean_charges_e": {"Y": 1.27, "Mg": 0.42, "Al": -2.26}, "charges_of_unlike_sites_e": {"Y1": 1.24, "Y2": 1.3}, "mean_basin_volumes_Å3": {"Y": 19.4, "Mg": 17.7, "Al": 39.0}}, "ground_state": {"method": "r²SCAN", "program": "our DFT code", "energy_above_hull_meV_per_atom": 29, "magnetic_order": "none"}, "run_times": {"this_property": ["Our DFT code, r²SCAN single point with Bader charges (18 atoms, 288 k-points): 16 s on 16 vCPUs (AMD EPYC)."]}}